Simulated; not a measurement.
{"formula": "Lu2Si2O7", "space_group": "P-1", "property": "effective masses", "method": {"name": "r²SCAN without spin–orbit coupling or phonons, as the bare bands' conductivity masses, averaged over each edge's carriers at 300 K", "program": "The DFT code and BoltzTraP2 26.3.1", "known_error": "We have no test on bands as narrow as its holes', whose masses depend strongly on the functional, and whose real carriers often hop as small polarons, while in our tests the electrons' masses of 12 semiconductors were 8% off HSE06's."}, "notes": ["A carrier's mass is the harmonic mean over directions.", "The distance to the next band is the least at one k-point, among the states within 0.1 eV of the edge.", "A density-of-states mass gives the effective density of states at 300 K, and can lie under the conductivity mass where a band isn't parabolic.", "r²SCAN puts lutetium's filled 4f level too high, so it may form the valence top here or mix into it, where a real crystal's doesn't.", "Values are capped at 50 mₑ. A heavier mass is only rough, and the interpolation's noise can make it far too light.", "Coordinates of k are in the reciprocal axes of the conventional cell.", "The remaining notes are on the crystal's structure and ground state.", "The gap in r²SCAN is typically 20 to 30% too narrow, by our tests."], "caution": "The crystal's structure or ground state is in some doubt; see the notes after the results.", "structure": {"cell": {"a": 6.533, "b": 6.555, "c": 11.895, "alpha": 94.22, "beta": 91.8, "gamma": 92.47}, "sites": [["Lu", "2i", 0.0457, 0.3269, 0.114], ["Lu", "2i", 0.1178, 0.0887, 0.3554], ["Lu", "2i", 0.3239, 0.8252, 0.111], ["Lu", "2i", 0.3678, 0.2128, 0.6355], ["Si", "2i", 0.1426, 0.6232, 0.3762], ["Si", "2i", 0.1572, 0.1484, 0.8863], ["Si", "2i", 0.3781, 0.722, 0.5936], ["Si", "2i", 0.4882, 0.6654, 0.8256], ["O", "2i", 0.0013, 0.3345, 0.9178], ["O", "2i", 0.0035, 0.9826, 0.8141], ["O", "2i", 0.0396, 0.2281, 0.5844], ["O", "2i", 0.0731, 0.4104, 0.3068], ["O", "2i", 0.2262, 0.9016, 0.6226], ["O", "2i", 0.228, 0.0816, 0.0083], ["O", "2i", 0.2797, 0.5702, 0.4881], ["O", "2i", 0.2907, 0.782, 0.3105], ["O", "2i", 0.3, 0.7047, 0.9075], ["O", "2i", 0.3496, 0.4859, 0.1238], ["O", "2i", 0.3535, 0.2114, 0.8168], ["O", "2i", 0.3881, 0.1329, 0.2145], ["O", "2i", 0.4013, 0.5615, 0.6941], ["O", "2i", 0.411, 0.1756, 0.4499]], "relaxed_in": "r²SCAN", "starting_structure": "a calculated one from the Open Quantum Materials Database"}, "values": {"electron_mass_mₑ": 0.49, "electron_masses_by_direction_mₑ": {"at 6° from the normal to the ab plane": 0.46, "at 7° from a": 0.5, "at 10° from b": 0.51}, "electron_density_of_states_mass_mₑ": 0.48, "effective_density_of_conduction_states_at_300_K_per_cm3": 8.4e+18, "conduction_bottom_at": "Γ", "distance_to_the_next_conduction_band_eV": 0.72, "hole_mass_mₑ": 12, "hole_masses_by_direction_mₑ": {"at 7° from [110]": 6.7, "at 8° from [1−10]": 9.8, "normal to the ab plane": "over 50"}, "hole_density_of_states_mass_mₑ": 7.4, "effective_density_of_valence_states_at_300_K_per_cm3": 5e+20, "valence_top_at": "zone-boundary point k = (0, 0.5, −0.5)", "distance_to_the_next_valence_band_eV": 0.09}, "ground_state": {"method": "r²SCAN", "program": "dft", "energy_above_hull_meV_per_atom": 31, "magnetic_order": "none"}, "notes_on_the_results": {"notes": ["Holes, whose edge lies at the zone-boundary point k = (0, 0.5, −0.5): 6.74 mₑ at 7° from [110], 9.76 at 8° from [1−10] and 780 normal to the ab plane, with a harmonic mean of 11.9. Their density-of-states mass, with all bands and valleys, is 7.38 mₑ. At the edge's own wavevector, the next band lies 0.28 eV lower. Among the states within 0.1 eV of the edge, that vertical distance falls to about 0.09 eV.", "The remaining notes are on the crystal's structure and ground state.", "The crystal lies 31 meV per atom above another structure of this formula, a measured one (COD 8100597) in space group C2/m."]}, "run_times": {"this_property": ["r²SCAN single point with band energies, 5 runs (44 atoms, 18 k-points): from 25 s (bands at 61 k-points) to 2.5 min (bands at 320 k-points) on 16 vCPUs, summing to 7.4 min.", "BoltzTraP2, band interpolation and Boltzmann transport (44 atoms, 5 bands, 519 irreducible k-points): 7 s on 4 vCPUs (AMD EPYC).", "Together these used 2.0 vCPU-hours."]}}